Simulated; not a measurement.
{"formula": "C20H17NO2", "space_group": "P1", "property": "band gap", "method": {"name": "HSE06, without phonons or spin–orbit coupling, but for the values that name the coupling", "program": "dft", "known_error": ""}, "notes": ["HSE06's band edges were sought on its k-mesh, at points where the ground state's bands lie at or near their edges, and where its own levels pointed to a narrower gap. So a place that symmetry doesn't fix is usually taken from those bands, and is only rough.", "Coordinates of k are in the reciprocal axes of the conventional cell."], "values": {"band_gap_eV": 3.28, "gap_type": "indirect", "valence_top_at": "zone-boundary point k = (0, 0.5, 0.5)", "conduction_bottom_at": "near k = (0.2, −0.25, 0.04)", "least_direct_gap_eV": 3.32, "least_direct_gap_at": "near k = (−0.14, 0.29, 0.06)", "band_gap_with_spin_orbit_eV": 3.28}, "structure": {"cell": {"a": 7.024, "b": 10.581, "c": 10.362, "alpha": 69.91, "beta": 79.85, "gamma": 80.49}, "sites": [["C", "1a", 0, 0, 0], ["C", "1a", -0.0179, 0.3352, 0.6175], ["C", "1a", 0.0006, 0.7984, 0.2002], ["C", "1a", 0.0678, 0.1211, 0.688], ["C", "1a", 0.0827, 0.9227, 0.9126], ["C", "1a", 0.0866, 0.7186, 0.12], ["C", "1a", 0.0949, 0.1665, 0.5434], ["C", "1a", 0.113, 0.9823, 0.7635], ["C", "1a", 0.1274, 0.78, 0.9743], ["C", "1a", 0.127, 0.5687, 0.1851], ["C", "1a", 0.167, 0.084, 0.4635], ["C", "1a", 0.1902, 0.895, 0.6829], ["C", "1a", 0.1869, 0.0993, 0.3125], ["C", "1a", 0.2079, 0.6988, 0.8887], ["C", "1a", 0.215, 0.95, 0.5372], ["C", "1a", 0.2384, 0.754, 0.7485], ["C", "1a", 0.2645, 0.2269, 0.2105], ["C", "1a", 0.316, 0.9672, 0.3131], ["C", "1a", 0.3595, 0.3698, 0.8231], ["C", "1a", 0.4158, 0.2226, 0.8208], ["C", "1a", 0.4643, 0.3847, 0.598], ["C", "1a", 0.4867, 0.2484, 0.6698], ["C", "1a", 0.4944, 0.5858, 0.3908], ["C", "1a", 0.519, 0.4428, 0.4541], ["C", "1a", 0.5511, 0.6433, 0.2532], ["C", "1a", 0.569, 0.1417, 0.914], ["C", "1a", 0.5682, 0.1672, 0.5898], ["C", "1a", 0.6038, 0.3567, 0.3737], ["C", "1a", 0.6239, 0.2156, 0.447], ["C", "1a", 0.6363, 0.5629, 0.1676], ["C", "1a", 0.6604, 0.7762, 0.9588], ["C", "1a", 0.6647, 0.4187, 0.2275], ["C", "1a", 0.693, 0.6255, 0.0238], ["C", "1a", 0.6786, 0.9989, 0.5147], ["C", "1a", 0.7319, 0.8539, 0.5307], ["C", "1a", 0.7528, 0.3416, 0.141], ["C", "1a", 0.7798, 0.5453, 0.9441], ["C", "1a", 0.8099, 0.404, 0.002], ["C", "1a", 0.9169, 0.4792, 0.6009], ["C", "1a", 0.9559, 0.9384, 0.1406], ["H", "1a", 0.0404, 0.5325, 0.5963], ["H", "1a", 0.0383, 0.516, 0.148], ["H", "1a", 0.0413, 0.0952, 0.2906], ["H", "1a", 0.0936, 0.5392, 0.2974], ["H", "1a", 0.1787, 0.3155, 0.2298], ["H", "1a", 0.2435, 0.5911, 0.9369], ["H", "1a", 0.208, 0.3895, 0.8649], ["H", "1a", 0.2793, 0.5321, 0.1608], ["H", "1a", 0.2818, 0.9203, 0.2428], ["H", "1a", 0.2975, 0.6908, 0.6846], ["H", "1a", 0.2527, 0.2337, 0.1046], ["H", "1a", 0.2861, 0.1694, 0.8496], ["H", "1a", 0.4164, 0.2295, 0.2189], ["H", "1a", 0.4701, 0.9836, 0.2921], ["H", "1a", 0.4293, 0.6484, 0.4543], ["H", "1a", 0.455, 0.3964, 0.8803], ["H", "1a", 0.5113, 0.1186, 0.0234], ["H", "1a", 0.505, 0.8123, -0.0408], ["H", "1a", 0.5309, 0.7523, 0.2068], ["H", "1a", 0.6214, 0.0464, 0.8942], ["H", "1a", 0.633, 0.7931, 0.6134], ["H", "1a", 0.693, 0.1986, 0.8929], ["H", "1a", 0.729, 0.8071, 0.8515], ["H", "1a", 0.721, 0.8283, 0.0139], ["H", "1a", 0.7746, 0.2326, 0.1851], ["H", "1a", 0.7234, 0.8367, 0.4343], ["H", "1a", 0.8274, 0.594, 0.835], ["H", "1a", 0.8806, 0.8209, 0.5569], ["H", "1a", 0.8502, 0.5278, 0.5059], ["H", "1a", 0.8777, 0.3433, 0.9368], ["H", "1a", 0.8851, 0.9986, 0.2056], ["H", "1a", 0.8104, 0.487, 0.6888], ["H", "1a", 0.9663, 0.108, 0.9545], ["H", "1a", 0.9683, 0.7507, 0.3113], ["O", "1a", 0.0399, 0.3026, 0.4983], ["O", "1a", 0.2823, 0.8725, 0.4535], ["O", "1a", 0.3848, 0.4612, 0.6803], ["O", "1a", 0.6041, 0.0296, 0.6332], ["N", "1a", -0.0048, 0.2337, 0.7304], ["N", "1a", 0.6929, 0.1031, 0.4036]], "relaxed_in": "r²SCAN+rVV10", "starting_structure": "a measured one from the Crystallography Open Database"}, "ground_state": {"method": "r²SCAN+rVV10", "program": "dft", "energy_above_hull_meV_per_atom": 166, "band_gap_eV": 2.62, "magnetic_order": "none"}, "notes_on_the_results": {"notes": ["Spin–orbit coupling doesn't change the gap in r²SCAN on this structure, and so is taken not to change HSE06's.", "The remaining notes are on the crystal's structure and ground state.", "Its volume ends 7% smaller than in the measured structure from which it began. The calculation leaves out thermal and zero-point expansion."]}, "run_times": {"this_property": ["HSE06 single point with band energies (80 atoms, 12 k-points, bands at 8 k-points): 72 s on 32 vCPUs (Intel Xeon).", "r²SCAN single point, 2 runs (80 atoms): 14 s (18 k-points) and 49 s (60 k-points) on 16 vCPUs.", "r²SCAN single point with band energies, 3 runs (80 atoms, 18 k-points): from 47 s (bands at 84 k-points) to 69 s (bands at 30 k-points) on 16 vCPUs, summing to 2.8 min.", "r²SCAN+SOC single point with band energies (80 atoms, 18 k-points, with a search for the band edges over many further k-points): 3.4 min on 16 vCPUs (Intel Xeon).", "Together these used 2.6 vCPU-hours.", "Of these, the runs added for a study of the band edges with spin–orbit coupling (methods run: r²SCAN, r²SCAN+SOC) used 1.9 vCPU-hours.", "A calculation may also rest on runs that weren't added for it."]}}